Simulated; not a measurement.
{"formula": "KAgSe2", "space_group": "C2/c", "property": "spin–orbit splittings at the band edges", "method": {"name": "r²SCAN with spin–orbit coupling", "program": "dft", "known_error": "In our tests on 11 semiconductors with no atom heavier than tellurium, r²SCAN's split-off energies were typically 5% under the measured ones (in Carrier and Wei, arXiv:cond-mat/0403409), while its gaps are usually too narrow, and its spin splittings have had only one test against measurement (Sakano et al., arXiv:1205.3005)."}, "notes": ["The bands, and so the gap, were made self-consistent with spin–orbit coupling, with no atom moved.", "The crystal has an inversion, which with time reversal keeps every level twofold, so no band's spins are split.", "Coordinates of k are in the reciprocal axes of the conventional cell.", "The remaining notes are on the crystal's structure and ground state.", "r²SCAN+rVV10 puts Cu's and Ag's filled d levels too high, so such a compound's gap is typically 0.6 to 1.1 eV too narrow, and can close."], "values": {"r²SCAN_gap_without_the_coupling_eV": 1.01, "r²SCAN_gap_with_the_coupling_eV": 0.99, "valence_top_at": "zone-boundary point k = (0.5, 0.5, −0.5)", "conduction_bottom_at": "zone-boundary point k = (0, 1, 0)", "valence_spin_splitting_meV": 0, "valence_spin_splitting_coefficient_α_eV_Å": 0, "conduction_spin_splitting_meV": 0, "conduction_spin_splitting_coefficient_α_eV_Å": 0}, "structure": {"cell": {"a": 8.758, "b": 9.583, "c": 5.332, "beta": 108.51}, "sites": [["K", "4e", 0, 0.1437, 0.25], ["Ag", "4e", 0, 0.5454, 0.25], ["Se", "8f", 0.244, 0.3609, 0.1127]], "relaxed_in": "r²SCAN+rVV10", "starting_structure": "a calculated one from the Alexandria database"}, "ground_state": {"method": "r²SCAN+rVV10", "program": "dft", "energy_above_hull_meV_per_atom": 22, "magnetic_order": "none"}, "notes_on_the_results": {"notes": ["Without the coupling, neither edge is a threefold level that lies clear of the other bands, so no split-off energy is given."]}, "run_times": {"this_property": ["r²SCAN single point, 2 runs (8 atoms): 6 s (45 k-points) and 10 s (175 k-points) on 4 vCPUs (Intel Xeon).", "r²SCAN single point with band energies, 2 runs (8 atoms, 45 k-points): 7 s (bands at 14 k-points) and 14 s (bands at 107 k-points) on 4 vCPUs (Intel Xeon).", "r²SCAN+SOC single point with band energies (8 atoms, 45 k-points, with a search for the band edges over many further k-points): 11 s on 16 vCPUs (Intel Xeon).", "Together these used 5.4 vCPU-minutes."]}}